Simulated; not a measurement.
{"film": "amorphous In–Ga–Zn oxide (In:Ga:Zn = 3:1:1)", "defect": "one added H", "method": "Plane-wave PAW DFT in VASP 6.6.1, with the potentials In_d, Ga_d_GW, Zn, O and H, at 450 eV, in a periodic amorphous cell of about 72 metal atoms, made self-consistent at the one k-point (¼, ¼, ¼). Each run begins with a rough one in PBEsol, which in a charged cell gives a BRMIX warning, as it starts from neutral atoms. Every run is a single point at a structure that r²SCAN relaxed in our DFT code, in a cell that a learned potential had quenched. A defect's structure is a minimum from a search about one site. It needn't be the lowest there, nor its charge the stable one. The cell has one defect for about 100 O, and a uniform background cancels any charge. Its O are matched to the perfect film's by the least movement, which also names any vacant site, and a distance from the defect is from the nearest of that site and its H. r²SCAN and LAK are meta-GGAs, and HSE06 is a screened hybrid. A quadrupole coupling, as NMR sees it, is C_Q = eQV_zz/h, where V_zz is the largest principal value in size of the electric field gradient at the nucleus, with the atoms at rest and no spin. η is that tensor's asymmetry, from 0 to 1, and near 1 the sign of C_Q means little. Q is 2.85783 for ²H, −25.58 for ¹⁷O, 772 for ¹¹⁵In, 107 for ⁷¹Ga and 122 for ⁶⁷Zn, in mb (Pyykkö, Mol. Phys. 116, 1328, 2018), the last good to 8%. The cores are frozen, so their polarisation is left out. The atoms described are any H, any hydroxyl's O, the nearest metal to any H on metal and, where electrons are trapped, the nearby metal or pair of metals whose spheres gain most s electrons in r²SCAN. Beside an H, those must also match the metals that hold the electrons in our DFT code. If that leaves no O or no metal, the most changed one is added, which is that within 4 Å whose 1s level the defect moves most, up or down. In, Ga and Zn count as bonded to O within 2.65, 2.35 and 2.5 Å, and to H within 2.45, 2.2 and 2.25, and H to O within 1.3.", "film's_making": "The film is modelled by 8 cubic, periodic and stoichiometric cells of 168 atoms, with no surface and no hydrogen of their own. A learned potential cooled each from a melt, at 10 K/ps from 1,900 to 700 K, at no pressure. r²SCAN relaxed the cells to zero pressure, though a cube keeps a shear stress of about 1 GPa, and aged them: it put a vacancy (neutral, and +2) or a proton at each O, or a hydride beside each metal atom, relaxed, undid that and relaxed again, and kept any form that was over 0.04 eV lower with no O–O or metal–metal bond. A wider search can still find lower ones. A sputtered or ALD film isn't made so, and its structure may differ.", "known_errors": "Against PySCF's r²SCAN with all electrons in 11 small molecules, the gradients at In, Ga and Zn were on average 10 to 12% too small with the usual potentials, and 2 to 4% with semicore ones, which free the next s and p shells. With either they were about 4% too small at O, and 3% too large at H. In four cells of amorphous InGaZnO₄, semicore potentials raised In's by 10%, Ga's by 9% and Zn's by 4%. No value here is corrected for that. In five defects' cells with the usual potentials, a cutoff of 600 eV or four k-points moved an element's in r²SCAN by under 1% on average. No larger cell was tried, and no second code has repeated a film.", "lab_check": "Against seven measured couplings of Zn, Ga and O in crystalline oxides and hydroxides, r²SCAN's median miss was 20%, which misses our bar of 15%, LAK's 20% and HSE06's 18%. r²SCAN's were 20 to 26% too small at three Ga, 43% at the one Zn, and up to 17% too large at three O. With semicore potentials, which we tried afterwards, its median miss was 18%. We found none at In or H, or in a film.", "series": "Quadrupole couplings: added H atoms in amorphous In–Ga–Zn oxide (In:Ga:Zn = 3:1:1)", "cell": {"name": "cell 4, site 160", "atoms_with_no_defect": "In42 Ga14 Zn14 O98", "side_Å": 13.01, "film's_density_g/cm³": 6.27}, "charge": "−1", "hydrogen_is": "H on metal", "atoms_within_4_Å_of_the_defect_or_described_below,_by_their_numbers_in_this_cell,_xyz_in_Å": "H 168: 0.00 0.00 0.00; In 34: -1.64 0.47 0.53; Ga 50: 0.77 0.74 -1.50; O 156: 2.13 -0.44 -0.95; O 163: 0.02 2.31 -0.79; O 82: -2.08 -1.45 -0.45; O 135: 1.00 1.54 1.92; O 99: -0.41 0.17 -2.85; O 160: -0.93 -0.75 2.68; In 16: 2.00 -2.39 -0.35; Ga 55: 0.81 2.94 0.77; O 166: -2.69 1.47 -1.07; O 133: 0.42 -3.24 0.89; O 141: 0.52 -2.80 -1.85; In 26: -2.59 -0.30 -2.24; O 87: 2.40 -1.54 1.99; O 158: -2.02 1.94 2.21; In 19: -1.12 -3.37 -0.64; In 24: 0.56 -2.34 2.78; O 120: 2.15 1.74 -2.43; In 4: 2.68 0.46 2.59; O 167: -3.51 -0.11 1.38; In 31: -0.36 1.37 3.50", "about_this_form": ["This form came from a search for H on metal, which usually isn't the lowest at this charge: in r²SCAN a hydroxyl beside a metal–metal bond is often lower."], "nuclei": [{"nucleus": "²H of atom 168", "is": "an H on metal", "neighbours_(and_how_many_O_each_metal_has)": "In at 1.79 Å (5 O), Ga at 1.84 Å (4 O); nearest O at 2.37 and 2.44 Å", "C_Q_MHz": {"r²SCAN": 0.057, "LAK": 0.059, "HSE06": 0.058}, "η": {"r²SCAN": 0.44, "LAK": 0.43, "HSE06": 0.45}}, {"nucleus": "¹⁷O of atom 163", "is": "the most changed O within 4 Å", "neighbours_(and_how_many_O_each_metal_has)": "Ga at 1.85 Å (4 O), Ga at 1.88 Å (4 O), Zn at 1.93 Å (4 O)", "from_the_defect_Å": 2.44, "in_the_perfect_film": "Ga at 1.87 Å (4 O), Ga at 1.90 Å (4 O), Zn at 2.07 Å (4 O), In at 2.32 Å (5 O)", "moved_from_there_Å": 0.37, "in_the_perfect_film_in_r²SCAN": {"C_Q_MHz": -2.04, "η": 0.85}, "C_Q_MHz": {"r²SCAN": 4.8, "LAK": 4.59, "HSE06": 4.94}, "η": {"r²SCAN": 0.03, "LAK": 0.01, "HSE06": 0.05}}, {"nucleus": "¹¹⁵In of atom 34", "is": "the nearest metal to an H on metal", "neighbours": "O at 2.13, 2.16, 2.20, 2.26 and 2.57 Å; H at 1.79 Å; nearest metal Ga at 3.01 Å", "from_the_defect_Å": 1.79, "in_the_perfect_film": "O at 2.07, 2.14, 2.17, 2.18 and 2.32 Å; nearest metal Ga at 2.96 Å", "moved_from_there_Å": 0.2, "in_the_perfect_film_in_r²SCAN": {"C_Q_MHz": 201, "η": 0.9}, "C_Q_MHz": {"r²SCAN": -306, "LAK": -305, "HSE06": -322}, "η": {"r²SCAN": 0.23, "LAK": 0.23, "HSE06": 0.22}}], "other_atoms_within_4_Å": {"columns": "the atom (and its neighbours), its distance from the defect in Å, C_Q in MHz in the perfect film in r²SCAN, the same here in r²SCAN, LAK and HSE06, and η here in r²SCAN", "rows": ["Ga 50 (4 O and 1 H, was 4 O) 1.84 -14.7 -10.9 -11.0 -11.6 0.42", "O 156 (In2Ga) 2.37 5.52 5.59 5.17 5.88 0.56", "O 82 (In4, was In3) 2.57 4.86 4.15 3.83 4.45 0.72", "O 135 (In2Ga) 2.65 3.57 4.98 4.65 5.23 0.42", "O 99 (In3Ga) 2.88 -2.93 -2.10 -1.97 -2.21 0.84", "O 160 (In4Ga, was In3Ga) 2.93 -1.07 0.78 0.76 0.81 0.73", "In 16 (6 O) 3.14 -270 -317 -315 -334 0.41", "Ga 55 (4 O) 3.14 19.1 -8.9 -8.9 -9.1 0.91", "O 166 (In3) 3.25 4.63 5.59 5.21 5.88 0.70", "O 133 (In4) 3.38 -2.79 -2.47 -2.30 -2.61 0.46", "O 141 (In3) 3.40 5.70 5.60 5.23 5.86 0.56", "In 26 (6 O) 3.44 130 -142 -140 -151 0.48", "O 87 (In3Zn) 3.48 -2.15 -2.24 -2.15 -2.33 0.88", "O 158 (In3Ga) 3.56 2.53 2.81 2.61 2.98 0.30", "In 19 (6 O) 3.61 251 -145 -143 -153 0.34", "In 24 (6 O) 3.67 187 171 169 180 0.96", "O 120 (In3Ga) 3.68 2.61 -2.48 -2.37 -2.59 1.00", "In 4 (5 O) 3.76 167 180 179 190 0.72", "O 167 (In2Ga) 3.77 3.88 -4.18 -3.92 -4.35 0.97", "In 31 (6 O) 3.78 -197 -185 -184 -195 0.61"]}, "run_times": ["r²SCAN ground state, with core levels and field gradients, in VASP, 2 runs (168 to 169 atoms): 711 to 842 s each on 16 vCPUs (AMD EPYC).", "LAK ground state, with core levels and field gradients, in VASP (169 atoms): 928 s on 16 vCPUs (Intel Xeon).", "HSE06 ground state, with core levels and field gradients, in VASP (169 atoms): 3,819 s on 16 vCPUs (AMD EPYC)."]}